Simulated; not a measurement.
{"formula": "Cu3AsO4", "space_group": "P-43m", "property": "Seebeck coefficient against doping and temperature", "of": {"carriers": "holes"}, "method": {"name": "Boltzmann equation at a constant relaxation time, on HSE06's bands with spin–orbit coupling, as our own script fitted them to its levels and r²SCAN's", "program": "The DFT code and BoltzTraP2 26.3.1", "known_error": "In our tests on five undoped semimetals at 300 K, it had the wrong sign in two, and missed the measured coefficients by 8 to 79 μV/K, while it gave another, Fe₂VAl, a false gap of about 1 eV. In later tests with the DFT code on ScAs and WSi₂, whose bands overlap by over 1 eV, it had the right signs, and missed their small coefficients by up to 7 μV/K. Our only test on a doped crystal whose bands overlap by over 0.1 eV in r²SCAN was Cu₃SbSe₄, which is really a semiconductor, and there it missed measured coefficients by up to 370 μV/K."}, "notes": ["BoltzTraP2 interpolated the bands from 54 k-points that symmetry leaves distinct, and misses further points near the edges by about 1 meV.", "The undoped values hang on the gap, and the coefficient above all on the assumption that electrons and holes have the same relaxation time. At 300 K they hold only for a perfect crystal, since a real one's defects can outnumber so few carriers.", "Each mass is that of one parabolic band with as many holes and the same conductivity or Seebeck coefficient. Those are of the holes alone, and count the undoped crystal's own among them.", "While one sign of carrier conducts, the coefficient depends on how the relaxation time changes with energy, and not on its length. The second set of values has scattering in proportion to the density of states, which in doped crystals missed measurements by more, nearly always falling short, and sometimes had the wrong sign.", "Doping only moves the Fermi level in the static crystal's bands, which is crude at 10²¹ per cm³. Phonon drag and polarons are left out, and whether the crystal can be so doped or so heated isn't calculated.", "The remaining notes are on the crystal's structure and ground state.", "r²SCAN binds monovalent Cu in oxides too weakly against divalent Cu and the metal, by about 0.1 eV for each Cu atom in our test against measurement. So it makes Cu₂O unstable against CuO and Cu, though the real one is stable.", "r²SCAN puts Cu's and Ag's filled d levels too high, so such a compound's gap is typically 0.8 to 1.5 eV too narrow, and can close."], "caution": "Some of these results are doubtful; see the notes after them.", "values": {"net_doping_per_cm3": [1e+18, 1e+19, 1e+20, 1e+21], "seebeck_coefficient_microvolt_per_K": {"300 K": [697, 522, 325, 144], "600 K": [-222, 54, 385, 204], "900 K": [-178, -164, 138, 234]}, "seebeck_coefficient_with_scattering_by_density_of_states_microvolt_per_K": {"300 K": [-72, 454, 274, 102], "600 K": [-295, -361, -106, 150], "900 K": [-196, -209, -291, -27]}, "conductivity_over_relaxation_time_1e18_per_ohm_m_s": {"300 K": [0.0096, 0.094, 0.94, 9.1], "600 K": [0.29, 0.19, 0.81, 7.5], "900 K": [1.7, 1.4, 1.0, 5.9]}, "undoped_seebeck_coefficient_microvolt_per_K": {"300 K": -450, "600 K": -237, "900 K": -180}, "undoped_seebeck_coefficient_with_scattering_by_density_of_states_microvolt_per_K": {"300 K": -577, "600 K": -285, "900 K": -194}, "undoped_conductivity_over_relaxation_time_1e18_per_ohm_m_s": {"300 K": 0.0036, "600 K": 0.31, "900 K": 1.7}, "undoped_carriers_of_each_sign_per_cm3": {"300 K": 4e+16, "600 K": 3.8e+18, "900 K": 2.2e+19}, "fermi_level_below_the_valence_band_top_eV": {"300 K": [-0.15, -0.09, -0.03, 0.05], "600 K": [-0.29, -0.24, -0.12, 0.01], "900 K": [-0.36, -0.34, -0.24, -0.05]}, "conductivity_mass_in_electron_masses": {"300 K": [3.0, 3.0, 3.0, 3.1], "600 K": [3.5, 3.5, 3.6, 3.7], "900 K": [4.5, 4.5, 4.5, 4.8]}, "seebeck_mass_in_electron_masses": {"300 K": [5.8, 5.8, 5.8, 5.7], "600 K": [5.2, 5.2, 5.2, 5.0], "900 K": [4.6, 4.6, 4.6, 4.5]}, "highest_power_factor_over_relaxation_time_1e10_W_per_m_K2_s": {"300 K": 19, "600 K": 32, "900 K": 33}, "doping_at_that_power_factor_per_cm3": {"300 K": 1e+21, "600 K": 1e+21, "900 K": 1e+21}, "seebeck_coefficient_at_that_power_factor_microvolt_per_K": {"300 K": 146, "600 K": 204, "900 K": 234}, "gap_of_these_bands_eV": 0.36}, "structure": {"cell": {"a": 4.577}, "sites": [["Cu", "3c", 0, 0.5, 0.5], ["As", "1a", 0, 0, 0], ["O", "4e", 0.2167, 0.2167, 0.2167]], "relaxed_in": "r²SCAN", "starting_structure": "a calculated one from the Open Quantum Materials Database"}, "ground_state": {"method": "r²SCAN", "program": "dft", "energy_above_hull_meV_per_atom": 161, "magnetic_order": "none"}, "notes_on_the_results": {"notes": ["The bands are r²SCAN's, corrected by a fit to HSE06's own levels at 52 k-points. Near the edges the fit misses a point that is left out of it by about 17 meV, on average.", "The bands have a gap of 0.36 eV, against an overlap of 0.41 eV in r²SCAN with spin–orbit coupling.", "Within 0.3 eV of their top, the valence bands have maxima at M (3 valleys) and at a point near k = (0.35, 0.35, 0.35) (8 valleys, with one spin, 0.28 eV lower). Here k is in the reciprocal axes of the conventional cell. Valleys with a barrier of under 15 meV between them count as one. Where the coupling parts the spins, a valley that is named for a point may lie beside it.", "If the real crystal has a gap, even HSE06 may leave it too narrow or closed, since the structure was relaxed without one, which can move the bonds that set it.", "The undoped crystal's own electrons and holes change the coefficient by 10 μV/K or more up to 10¹⁸ per cm³ at 300 K, up to 10²⁰ at 600 K and up to 10²⁰ at 900 K, and the second set's often at heavier doping and lower temperature too. Those values, of which some even have their sign reversed, hang on the gap, and on giving electrons and holes the same relaxation time.", "The highest power factor is sought among the dopings of 10¹⁷ to 10²¹ per cm³ that give the coefficient the carriers' own sign, and leave the Fermi level within 0.5 eV of the gap. At 600 and 900 K it is still rising at one of those limits."]}, "run_times": {"this_property": ["r²SCAN+SOC single point with band energies, 6 runs (8 atoms, 9×9×9 k-mesh): from 10 s (bands at 4 k-points) to 32 s (bands at 145 k-points) on 16 vCPUs (AMD EPYC), summing to 1.7 min.", "Gaussian-process model of a hybrid's correction to the bands, 4 runs: 1 to 2 s each on 4 vCPUs (Intel Xeon), summing to 7 s.", "HSE06+SOC single point with band energies, 3 runs (8 atoms, 54 k-points, light settings): from 80 s (bands at 13 k-points) to 1.8 min (bands at 18 k-points) on 16 vCPUs (AMD EPYC), summing to 4.6 min.", "BoltzTraP2, band interpolation and Boltzmann transport (8 atoms, 20 bands, 54 irreducible k-points): 8 s on 4 vCPUs (Intel Xeon).", "BoltzTraP2, band interpolation and search for valleys (8 atoms, 20 bands, 54 irreducible k-points): 2 s on 4 vCPUs (Intel Xeon).", "Together these used 1.7 vCPU-hours."]}}